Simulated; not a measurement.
{"formula": "Rb4VS4", "space_group": "P4_2/nmc", "property": "refractive index and optical absorption", "method": {"name": "r²SCAN+rVV10 by independent particles, moved to HSE06's gap, without excitons, local fields, phonons or spin–orbit coupling", "program": "dft", "known_error": "We have no test on magnets, and in our tests on 54 other crystals with direct gaps over 1.2 eV, it missed the refractive index measured below the gap by 3% on average."}, "notes": ["HSE06 can open a false gap in a magnetic chalcogenide, pnictide or intermetallic compound of V, Cr, Fe, Co or Ni that is really a metal, or make a real gap far too wide: in one of our tests three times the measured one.", "The onsets share the error of HSE06's gap. In our tests on 44 magnetic insulators of 3d metals, HSE06 missed the measured gap, mostly an edge of absorption, by 0.7 eV on average, and was usually too wide.", "The remaining notes are on the crystal's structure and ground state.", "Without a U, the gap in r²SCAN+rVV10 of a compound with moments on an open d shell can be several times too narrow.", "r²SCAN+rVV10 can choose the wrong magnetic order, or give one to a crystal that really has none."], "caution": "Some of these results are doubtful; see the notes after them.", "values": {"refractive_index_at_long_wavelengths": 1.9, "electronic_permittivity": 3.61, "refractive_index_at_589_nm": 2.09, "refractive_index_at_589_nm_by_polarisation": {"across c": 2.06, "along c": 2.13}, "birefringence_at_long_wavelengths": 0.011, "birefringence_at_589_nm": 0.071, "abbe_number": null, "onset_of_direct_absorption_at_1_per_μm_eV": 2.07, "onset_above_band_gap_eV": 0.07, "onset_of_direct_absorption_at_10_per_μm_eV": 2.85, "direct_absorption_at_589_nm_per_μm": 3.2, "efficiency_of_an_ideal_solar_cell_0.5_μm_thick_by_direct_absorption_percent": 9.6}, "structure": {"origin_choice": 2, "cell": {"a": 9.09, "c": 6.933}, "sites": [["Rb", "8g", 0.25, 0.0286, 0.6014], ["V", "2a", 0.75, 0.25, 0.75], ["S", "8g", 0.25, 0.5441, 0.0759]], "relaxed_in": "r²SCAN+rVV10", "starting_structure": "a calculated one from the Alexandria database"}, "ground_state": {"method": "r²SCAN+rVV10", "program": "dft", "energy_above_hull_meV_per_atom": 0, "magnetic_order": "ferromagnetic", "kind_of_order_is_decided_in_this_method": false}, "notes_on_the_results": {"notes": ["Every transition is moved up by 1.61 eV, which makes the least direct gap 2.06 eV, as in HSE06. The band gap in HSE06 is 2.00 eV, and without phonons nothing is absorbed between the two.", "The transition across r²SCAN+rVV10's least direct gap, at Γ, is forbidden or nearly so: its Kane energy 2|p|²/m is under 0.01 eV. The first transition at that point whose mean Kane energy is 1 eV or more lies 2.58 eV higher.", "The polarisations' onsets lie close together: their spread, from where one reaches 1 per μm to where all do, is 0.01 eV.", "Up to 9 eV, the mean ε₂, smoothed by 0.1 eV, has 8 peaks, of which the lowest in energy and the most prominent are 0.67 at 2.9 eV, 1.8 at 3.7 eV, 3.5 at 4.9 eV and 4.5 at 7.1 eV.", "Light of 589 nm lies above the direct gap, so the index there is the real part of a complex one, which we haven't tested and which can change fast with the wavelength. The mean index rises by 0.0470 from 656 to 486 nm, for an Abbe number of 22.7, which doesn't count, since the crystal absorbs at or near those wavelengths.", "Sunlight (AM1.5G) offers 14.5 mA/cm² above the band gap of 2.00 eV, of which a film 500 nm thick on a mirror, with no reflection at its front, absorbs 6.2 by direct transitions. With only the radiative loss of a perfect absorber with that gap, a film's efficiency would be 9.6%. That is as uncertain as the absorption near the edge.", "The shift exceeds the gap that it corrects, so the strength of the absorption near the edge is uncertain. Where that absorption is strong, the index is uncertain too, even at long wavelengths. In a magnet one shift for all transitions is crude, and those within an ion's own shell, which colour many such crystals, are missing.", "The remaining notes are on the crystal's structure and ground state.", "The magnetic order is undecided, since the lowest states are too close to rank with confidence.", "The gap depends on the order: in r²SCAN+rVV10 and on the same k-points, another state, with opposed spins and no net moment, has a gap that is 0.08 eV wider."]}, "run_times": {"this_property": ["HSE06 single point with band energies (18 atoms, 3×3×3 k-mesh, bands at 7 k-points, spin-polarised): 82 s on 16 vCPUs (Intel Xeon).", "r²SCAN+rVV10 single point with independent-particle optics (18 atoms, 64 k-points, 183 bands, k·p interpolation between the k-points, spin-polarised): 55 s on 16 vCPUs (Intel Xeon).", "r²SCAN+rVV10 single point with independent-particle optics (18 atoms, 64 k-points, 1 k-point for the optics, 34 empty bands, spin-polarised): 61 s on 16 vCPUs (Intel Xeon).", "Together these used 53 vCPU-minutes."]}}